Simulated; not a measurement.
{"formula": "Pm2Br5", "space_group": "P2_1/m", "property": "band gap", "method": {"name": "HSE06, without phonons or spin–orbit coupling", "program": "our DFT code", "known_error": "We have no test on such magnets, and in our tests on 44 magnetic insulators of 3d metals HSE06 missed the measured gap by 0.7 eV on average."}, "notes": ["Whether the gap is direct is judged in the zone of the magnetic cell, which is twice as large as the crystal's primitive cell and folds its bands.", "Real 4f levels can lie within the gap, and absorb light below it.", "The remaining notes are on the crystal's structure and ground state.", "Pm is calculated as trivalent, with its 4f electrons held in the core, so their moment and levels are left out. Its PAW file is pslibrary's, regenerated with an added f projector that was set by agreement with VASP.", "Going by its neighbours Nd and Sm, Pm is probably divalent in salts such as its diiodide, but is held trivalent here. This crystal's salt-forming anions can't take three electrons from each Pm, so it may really hold Pm²⁺, with another gap, volume and energy, or lie above a mixture that does.", "r²SCAN+rVV10 can choose the wrong magnetic order, or give one to a crystal that really has none."], "caution": "The crystal's structure or ground state is in some doubt; see the notes after the results.", "structure": {"cell": {"a": 7.821, "b": 4.089, "c": 13.214, "beta": 90.51}, "sites": [["Pm", "2e", 0.0785, 0.25, 0.341], ["Pm", "2e", 0.583, 0.25, 0.8407], ["Br", "2e", 0.147, 0.25, 0.1189], ["Br", "2e", 0.1634, 0.25, 0.7265], ["Br", "2e", 0.4548, 0.25, 0.3209], ["Br", "2e", 0.648, 0.25, 0.0711], ["Br", "2e", 0.8078, 0.25, 0.5099]], "relaxed_in": "r²SCAN+rVV10", "starting_structure": "a guess, made by putting other elements into another crystal's structure, and relaxing or resizing it with learned potentials"}, "values": {"band_gap_eV": 0.92, "gap_type": "indirect", "least_direct_gap_eV": 1.09, "sizes_of_the_largest_moments_within_atomic_spheres_μB": {"Pm": 0.17}}, "ground_state": {"method": "r²SCAN+rVV10", "program": "our DFT code", "energy_above_hull_meV_per_atom": 0, "band_gap_eV": 0.58, "magnetic_order_without_4f_moments": "antiferromagnetic", "kind_of_order_is_decided_in_this_method": false}, "notes_on_the_results": {"notes": ["The remaining notes are on the crystal's structure and ground state.", "The magnetic order is undecided, since the lowest states are too close to rank with confidence.", "The gap depends on the order: in r²SCAN+rVV10 and on the same k-points, another state, with a net moment of 1.0 μB per formula unit, has a gap that is 0.23 eV narrower."]}, "run_times": {"this_property": ["Our DFT code, HSE06 single point with band energies (28 atoms, 10 k-points, bands at 8 k-points, spin-polarised): 21 min on 32 vCPUs (Intel Xeon)."]}}